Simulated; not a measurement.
{"formula": "La3Fe7B2", "space_group": "R-3m", "property": "electric field gradients and quadrupole couplings", "method": {"name": "r²SCAN", "program": "our DFT code", "known_error": "In our tests on 74 crystals, none a known magnet or with a U, 83 quadrupole couplings lay typically 10% from the measured ones, but small ones can be far off, and in four salts with nearly degenerate d orbitals Fe's Mössbauer splittings were mostly 1.6 to 3 times too large."}, "notes": ["The gradients are for atoms at rest. Vzz is the tensor's principal value of largest size. A coupling is the size of eQVzz/h, for the isotope's tabulated quadrupole moment Q (Stone, IAEA, INDC(NDS)-0833, 2021). A site's number counts its element's sites in the structure's order.", "The gradients are those of the magnetic state, whose order, uneven filling of the orbitals or slight distortion can give a site a gradient or an asymmetry that the structure's symmetry forbids. Where it makes a site's atoms differ, the largest is given. An NQR line leaves out the hyperfine field of that order, which would split it.", "The remaining notes are on the crystal's structure and ground state.", "r²SCAN puts the magnetic metals Cr, Fe and Co too low in energy beside many of their compounds, so one that has been made can seem unstable, most of all where that element is among its competing phases.", "r²SCAN can give a metal moments that are too large, or that the real one lacks, and can choose the wrong order."], "caution": "Some of these results are doubtful; see the notes after them.", "values": {"sites": {"La1": {"Vzz_1e21_V_per_m2": 31.4, "asymmetry": 0.0, "isotope": "139La", "quadrupole_coupling_size_MHz": 156, "highest_NQR_line_MHz": 33.5}, "La2": {"Vzz_1e21_V_per_m2": -6.19, "asymmetry": 0.0, "isotope": "139La", "quadrupole_coupling_size_MHz": 30.8, "highest_NQR_line_MHz": 6.61}, "Fe1": {"Vzz_1e21_V_per_m2": -6.77, "asymmetry": 0.0}, "Fe2": {"Vzz_1e21_V_per_m2": -5.07, "asymmetry": 0.95}, "B": {"Vzz_1e21_V_per_m2": -0.06, "asymmetry": 0.0, "Vzz_axis": "along c", "isotope": "11B", "quadrupole_coupling_size_MHz": 0.058, "highest_NQR_line_MHz": 0.029}}}, "structure": {"cell": {"a": 5.369, "c": 22.21}, "sites": [["La", "3a", 0, 0, 0], ["La", "6c", 0, 0, 0.144], ["Fe", "3b", 0, 0, 0.5], ["Fe", "18h", 0.1602, 0.8398, 0.3996], ["B", "6c", 0, 0, 0.3298]], "relaxed_in": "r²SCAN", "starting_structure": "a calculated one from the Alexandria database"}, "ground_state": {"method": "r²SCAN", "program": "our DFT code", "energy_above_hull_meV_per_atom": 171, "magnetic_order": "antiferromagnetic"}, "repeats": [{"of": "a calculation of field gradients", "report": ["Electric field gradients at B, by VASP in r²SCAN, for the crystal at rest. Vzz is the tensor's principal value of largest size, in 10²¹ V/m², and η its asymmetry. C_Q is the size of eQVzz/h, for ¹¹B, which has spin 3/2 and Q = +40.59 mb. Every atom is held where it was in our DFT code's calculation of the field gradients.", "B: Vzz = −0.115 along c and η = 0, so ¹¹B has C_Q = 0.113 MHz and its NQR line at 0.056 MHz.", "Vzz at other sites: La1 +31.3, La2 −6.13, Fe1 −6.39, Fe2 −4.53 (with η = 0.92, so of unsure sign).", "In our tests in r²SCAN, gradients of under 10²¹ V/m² differed between the two codes by 0.09 × 10²¹ or more at one site in ten.", "The number of sites follows from the structure, which the repeat holds, so it isn't checked."]}], "notes_on_the_results": {"notes": ["By Löwdin's projections, B's p orbital along the axis of Vzz holds 1.00 electrons, and the two across it 0.97 each on average. These counts move charge from anions to cations, so they compare only between sites with like neighbours, and to about 0.03 electron. In our tests an imbalance of under 0.2 electron followed the gradient poorly.", "At La1, La2, Fe1 and Fe2, a coarser mesh of k-points may change the gradient by up to a quarter, or by 0.04 × 10²¹ V/m² where it is small.", "Where the asymmetry is near 1, Vzz's sign and axis say little."]}, "run_times": {"this_property": ["Our DFT code, r²SCAN single point with electric field gradients, 2 runs (24 atoms, spin-polarised): 37 s (675 k-points) and 55 s (338 k-points) on 16 vCPUs.", "Our DFT code, r²SCAN single point (24 atoms, 392 k-points, spin-polarised): 34 s on 16 vCPUs (AMD EPYC).", "Together these used 34 vCPU-minutes."]}}